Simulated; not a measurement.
{"formula": "Nd3Ni13B2", "space_group": "P6/mmm", "property": "magnetic ground state among collinear orders", "method": {"name": "r²SCAN", "program": "our DFT code", "known_error": "On metals of V to Ni other than oxides and halides in our tests, it told rightly whether a magnet has a net moment or is an antiferromagnet in 82 of 96, made strong magnets' net moments 14% too large on average, and gave moments to 13 of 22 that have no magnetic order. Its competing phases and elements may have used any of our builds. Put on one zero, their energies agreed within 0.13 meV per atom in nine of ten, but about one magnetic run in fifty ended in another state."}, "notes": ["The moments are spins alone, and a site's is that within a sphere whose radius is about 0.4 of its atom's shortest bond.", "A label such as Nd2 counts that element's sites, in the structure's order.", "Nd is calculated as trivalent, with its 4f electrons held in the core, so their moment and levels are left out. Its PAW file is pslibrary's, regenerated with an added f projector that was set by agreement with VASP.", "Plain r²SCAN's moments in the antiferromagnetic metals that we tested were about right where the measured ones are large, but 1 to 2 μB too high where those are about 2 μB or less. Plain r²SCAN also gives moments, small or large, to many metals that have no magnetic order."], "caution": "Some of these results are doubtful; see the notes after them.", "values": {"magnetic_order_without_4f_moments": "antiferromagnetic", "kind_of_order_is_decided_in_this_method": false, "net_moment_without_4f_moments_μB_per_formula_unit": 0.0, "site_moments_without_4f_moments_μB": {"Nd2": [0.05, -0.05], "Ni1": [0.49, -0.49], "Ni2": [0.3, -0.3], "Ni3": [0.1, -0.1]}, "list_of_orders": [{"order": "the ground state's order (spins opposed in none of the Ni1–Ni1 pairs at 4.99 Å, all of the Ni2–Ni2 pairs at 6.92 Å and none at 6.97 Å)", "energy_meV_per_magnetic_atom": -2.2}, {"order": "parallel spins", "energy_meV_per_magnetic_atom": 0}, {"order": "spins opposed in 2/3 of the Ni1–Ni1 pairs at 4.99 Å (0.4 μB on only 1/7 of the Ni)", "energy_meV_per_magnetic_atom": 17.2}]}, "structure": {"cell": {"a": 4.995, "c": 10.829}, "sites": [["Nd", "1a", 0, 0, 0], ["Nd", "2e", 0, 0, 0.3276], ["Ni", "3g", 0.5, 0, 0.5], ["Ni", "4h", "1/3", "2/3", 0.3196], ["Ni", "6i", 0.5, 0, 0.1329], ["B", "2c", "1/3", "2/3", 0]], "relaxed_in": "r²SCAN", "starting_structure": "a measured one from the Crystallography Open Database"}, "ground_state": {"method": "r²SCAN", "program": "our DFT code", "energy_above_hull_meV_per_atom": 3}, "notes_on_the_results": {"notes": ["By their coarse meshes of k-points, the list's energies can be several meV off.", "The magnetic order is undecided, since the lowest states are too close to rank with confidence. One of them has a net moment of 2.0 μB per formula unit, and the values are for another. Spins are parallel out to 6.61 Å, and opposed in all of the Ni2–Ni2 pairs at 6.92 Å and in none at 6.97 Å. The spins form (001) layers 1.9 to 6.9 Å apart, three up and three down. DFT often gives a metal weak moments, outside its 4f shells, that the real one lacks, so this one's may not be real. In the real crystal, ordered 4f spins can induce such weak moments, and set their order.", "This is the lowest state found from 22 collinear starts. The list's distances and energies, per magnetic atom, are from rougher runs with fewer k-points, on the structure relaxed from parallel spins. With the full k-points, and relaxed only where that promised a gain, this state lies 2.6 meV per magnetic atom below parallel spins. Relaxing this order promised next to no gain, so its structure is the one to which the parallel start relaxed. The list leaves out the state without moments, which lies at +21. The atoms that count as magnetic here are 54% of the Ni."]}}